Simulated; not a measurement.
{"formula": "Ca2Ni3Ge2", "space_group": "Pmma", "property": "orbital make-up of the electronic states", "method": {"name": "r²SCAN, with Löwdin's projections of the states", "program": "our DFT code", "known_error": "In our tests on 61 crystals, our DFT code and VASP agreed within 0.05 eV on a centre and 1 point on a share nine times in ten, but another choice of orbitals often changes a share by 10 to 60% of itself, and typically moves a centre by 0.1 eV, or by 0.3 for an early metal's d and 0.7 for a metal's p."}, "notes": ["Our DFT code projects the states on free atoms' orbitals, made orthogonal by Löwdin's method, and our own script averages over energy, so counts and shares are approximate.", "A shell's centre is the mean energy of the middle 80% of its filled states, over all its element's atoms, and its marks are the means around their 10% and 90% points. Its count includes its share of the bonds, so a formally empty shell has one too.", "Energies are from the Fermi level, and states are counted down to −12 eV, or −17 for Ge 4s and Ge 4p. A shell may have gaps between its marks, so its centre is a mean and needn't be a level. Weight in a distant band can pull a mark far out, and the centre too.", "Densities of states are of both spins, and are converged to about 5%, except beside narrow peaks and in dips. Those at the Fermi level are averaged over about 0.1 eV, so beside a steep edge they take in its tail.", "The rest of the states lies in shells that aren't named, such as most elements' outer s, or in no orbital, as between the atoms. Most metals' empty p shells aren't projected on, so their neighbours' counts and shares take in part of that weight.", "The empty d shell of Ca is projected on for the shares, and not for the counts.", "The d shell of Ca is wide enough to take in part of the neighbours' states, so its weight at the Fermi level can be too high."], "values": {"filled_shells": {"Ni 3d": {"electrons_per_atom": 9.0, "centre_eV": -1.89, "lower_mark_eV": -3.4, "upper_mark_eV": -0.9}, "Ge 4s": {"electrons_per_atom": 1.6, "centre_eV": -9.07, "lower_mark_eV": -10.2, "upper_mark_eV": -5.0}, "Ge 4p": {"electrons_per_atom": 3.6, "centre_eV": -3.06, "lower_mark_eV": -5.1, "upper_mark_eV": -0.7}}, "states_at_the_fermi_level_per_eV_per_atom": 0.56, "mean_states_per_eV_per_atom_in_ranges_from_the_fermi_level": {"−1.5 to 0 eV": 1.19, "−0.3 to 0 eV": 0.59, "0 to 0.3 eV": 0.44, "0 to 1.5 eV": 0.5}, "shares_at_the_fermi_level_percent": {"Ni 3d": 53, "Ge 4p": 23, "Ca 3d": 13, "Ge 4s": 1, "the rest": 10}, "states_at_the_fermi_level_per_eV_per_atom_of_its_element": {"Ca 3d": 0.26, "Ni 3d": 0.68, "Ge 4s": 0.017, "Ge 4p": 0.45}}, "structure": {"cell": {"a": 8.975, "b": 3.975, "c": 6.99}, "sites": [["Ca", "2a", 0, 0, 0], ["Ca", "2f", 0.25, 0.5, 0.3304], ["Ni", "2e", 0.25, 0, 0.6828], ["Ni", "4j", 0.0744, 0.5, 0.6525], ["Ge", "2c", 0, 0, 0.5], ["Ge", "2f", 0.25, 0.5, 0.8961]], "relaxed_in": "r²SCAN", "starting_structure": "a calculated one from the Materials Project"}, "ground_state": {"method": "r²SCAN", "program": "our DFT code", "energy_above_hull_meV_per_atom": 0, "magnetic_order": "none"}, "notes_on_the_results": {"notes": ["Within 1.5 eV of the Fermi level the density of states, per eV and atom and averaged over about 0.1 eV, is highest (2.43) at −1.15 eV. It stays above half of that from −2.63 to −0.88 eV, which reaches beyond those 1.5 eV. Within 1.5 eV of the Fermi level it is lowest (0.39) at +0.90 eV."]}, "run_times": {"this_property": ["Our DFT code, r²SCAN single point with density of states, 2 runs (14 atoms, 180 k-points, 1,360-point k-mesh for the density of states): 42 to 52 s each on 16 vCPUs (AMD EPYC).", "Of these, the runs added for the analysis of the shells (methods run: r²SCAN) used 11 vCPU-minutes.", "Of these, the runs added for the analysis of the Fermi level (methods run: r²SCAN) used 14 vCPU-minutes.", "A calculation may also rest on runs that weren't added for it."]}}